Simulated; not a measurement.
{"formula": "K3PS3", "space_group": "P2_13", "property": "relaxed structure and formation energy", "method": {"name": "r²SCAN+rVV10", "program": "dft"}, "notes": ["A learned potential took the relaxation's first steps, and DFT finished it. No distortion of lower symmetry was looked for, except any that an order of spins or orbitals brings, so the crystal may be unstable against one.", "The hull is built from a list of measured and predicted phases of these elements, in the same method. Most of those were relaxed by a learned potential and then loosely by DFT, which in a few left the potential's cell as it was.", "A label such as K1 counts that element's sites, in the structure's order.", "The formation energy is relative to bcc K, black P (measured enthalpies usually start from red P or else from white P, which lies higher) and orthorhombic S₈.", "Our list of phases has no other structure of this formula, so none was compared.", "The gap in r²SCAN+rVV10 is typically 20 to 30% too narrow, by our tests."], "values": {"formation_energy_eV_per_atom": -1.143, "energy_above_hull_meV_per_atom": 15, "cohesive_energy_eV_per_atom": 3.36, "band_gap_eV": 2.9, "gap_is_direct": false, "least_direct_gap_eV": 3.0, "density_g_per_cm3": 2.06, "volume_Å3_per_atom": 28.21, "magnetic_order": "none", "dimensions_of_bonding": 3, "is_polar": false, "nearest_neighbours_Å": {"P–S": 2.14, "K–S": 3.1}, "neighbours": {"K1": "6 S (3 at 3.33 and 3 at 3.58 Å), 1 K at 3.78 Å and 3 P at 3.86 Å", "K2": "6 S (3 at 3.10 and 3 at 3.18 Å)", "K3": "6 S (3 at 3.10 and 3 at 3.26 Å)", "P": "3 S at 2.14 Å and 7 K (1 at 3.37, 3 at 3.86 and 3 at 3.96 Å)", "S": "1 P at 2.14 Å and 6 K at 3.10 to 3.58 Å"}, "shortest_distances_of_other_pairs_Å": {"K–K": 3.68}, "lowest_mixture_of_other_formulas": [{"formula": "K3PS4", "space_group": "Pnma", "share_of_atoms": 0.722, "formation_energy_eV_per_atom": -1.195, "structure_is_from": "the Materials Project"}, {"formula": "K2S", "space_group": "Fm-3m", "share_of_atoms": 0.203, "formation_energy_eV_per_atom": -1.27, "structure_is_from": "the Materials Project"}, {"formula": "K3P7", "space_group": "P4_1", "share_of_atoms": 0.075, "formation_energy_eV_per_atom": -0.492, "structure_is_by_analogy": true}], "energy_above_that_mixture_meV_per_atom": 15}, "structure": {"cell": {"a": 9.244}, "sites": [["K", "4a", 0.0757, 0.0757, 0.0757], ["K", "4a", 0.3117, 0.3117, 0.3117], ["K", "4a", 0.8093, 0.8093, 0.8093], ["P", "4a", 0.522, 0.522, 0.522], ["S", "12b", 0.011, 0.198, 0.4079]], "relaxed_in": "r²SCAN+rVV10", "before_relaxation": {"source": "a guess, made by putting other elements into another crystal's structure, and relaxing or resizing it with learned potentials", "space_group": "P2_13", "cell": {"a": 9.367}, "sites": [["K", "4a", 0.0803, 0.0803, 0.0803], ["K", "4a", 0.3121, 0.3121, 0.3121], ["K", "4a", 0.805, 0.805, 0.805], ["P", "4a", 0.5218, 0.5218, 0.5218], ["S", "12b", 0.014, 0.1963, 0.4113]]}}, "notes_on_the_results": {"notes": ["The relaxed crystal is itself among the listed phases, one built by analogy with a form of K₃AsS₃.", "No moments survive from a start with parallel spins.", "The band gap is indirect, from a point near k = (0.4, 0, 0) to a point near k = (0.47, 0.47, 0.4). The least direct gap lies at a point near k = (0.3, 0.3, 0.2). Here k is in the reciprocal axes of the conventional cell."], "on_the_method": {"known_error": "On compounds with a large volume per atom in our tests, it missed measured formation enthalpies by 0.06 eV per atom and volumes by 1.7% on average. Its competing phases and elements may have used any of our builds. Put on one zero, their energies agreed within 0.13 meV per atom in nine of ten, but about one magnetic run in fifty ended in another state."}}, "run_times": {"relaxation_and_ground_state": ["The learned potential PET-MAD, first guess at the structure, which DFT may not use (28 atoms): 10 s on 4 vCPUs (Intel Xeon).", "r²SCAN+rVV10 single point, 2 runs (28 atoms): 7 s (54 k-points) and 13 s (3×3×3 k-mesh, spin-polarised) on 16 vCPUs.", "r²SCAN+rVV10 relaxation (28 atoms, 3×3×3 k-mesh, 6 steps): 16 s on 16 vCPUs (Intel Xeon).", "r²SCAN+rVV10 single point with band energies, 2 runs (28 atoms, 3×3×3 k-mesh): 28 s (bands at 32 k-points) and 53 s (bands at 41 k-points) on 16 vCPUs (Intel Xeon).", "Together these used 32 vCPU-minutes."]}}